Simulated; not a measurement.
{"property": "hyperfine couplings of a paramagnetic defect, as ESR and ENDOR would see them", "host": "β-Ga₂O₃", "formula": "Ga2O3", "defect": "Al on a site of Ga next to Li on a site of Ga", "symbol": "Al_Ga–Li_Ga", "charge": 0, "spin_S": "1", "lies_on": "site 1 of Ga's 2 kinds (4 O at a mean 1.84 Å in the crystal) and site 2 of Ga's 2 kinds (6 O at a mean 2.00 Å in the crystal)", "method": "Every coupling is calculated by DFT, and not measured, in the plane-wave PAW program VASP 6.6.1 (a patched build), with the tensors as in Szász, Hornos, Marsman and Gali (Phys. Rev. B 88, 075202). Each is under its method's name: the screened hybrid HSE06; DD-PBE0, an unscreened hybrid with a share of 1/ε∞ = 0.265 of exact exchange (with ε∞ from r²SCAN in our DFT code); the meta-GGA r²SCAN; or the GGA PBEsol. With less exact exchange a trapped carrier tends to spread further. The cell has 170 sites, on r²SCAN's lattice from our DFT code, with the Γ point alone, a cutoff of 435 eV and the PAW files Al_GW, Ga_d_GW, Li_sv_GW and O. The starting structure and the spin came from an earlier search over sites, shapes and spins, in r²SCAN and HSE06 in our DFT code. HSE06 relaxed it at that spin, aiming at forces under 0.05 eV/Å. Each method was then made self-consistent at that one structure and spin, from HSE06's orbitals. The contact term includes VASP's perturbative term for the core's polarisation at O, which VASP finds with a GGA's potential in every method. It leaves out the frozen core's polarisation at Al and Ga. No zero-field splitting is given, since this method can't give one for spins on heavier atoms or on separate anions. The calculation is scalar-relativistic, with no spin–orbit coupling, and so has no g shift and no orbital term. It has no vibrations either. Nuclear spins, moments and abundances are from EasySpin's table, after Stone (IAEA INDC(NDS)-0658 and 0650).", "lab_check": "For nuclei other than transition-metal guests' own, the method passed its check against 73 measured couplings of 45 centres: HSE06's median error in a coupling's size was 7%, with 65 within 30%. DD-PBE0's was 7%, r²SCAN's 10% and PBEsol's 19%. HSE06's median error in 16 measured quadrupole couplings' sizes was 8%, and 58 of 71 centres had the point group of their source's model. Signs weren't checked, and many of the measured values were read from abstracts or from others' tables. Another 8 measured centres have no finished calculation.", "known_error": "In tests in HSE06 on a few centres, the largest coupling of the atom with the most spin changed by up to 7% in a cell twice as large (5 centres, in SiC, AlN, Si₃N₄ and HfO₂), by up to 3% with a higher cutoff and finer grids (9 centres), and by under 1% when relaxed further (10). In the first two of those tests, weaker couplings changed by up to 11% and 6%. All of those were at the Γ point. For five more centres in smaller cells of InGaZnO₄, In₂O₃ and ZnO, three of them at a mean-value point, the higher cutoff and finer grids changed none by over 4%. In narrower gaps the spin reaches further, and the errors are larger: for Se⁺ in Si, in PBEsol, 512 sites on a mesh changed the nearest Si's coupling by about 20%, and a weaker one by over a factor of two. Each PAW file was tested on a few small radicals or free ions, against all-electron X2C in PySCF in the same functional, with the coupling's operator by our own code. Each isotope below has VASP's error in a for the worst test with s-like spin, and for the worst with pure p or d spin, whose a comes from polarisation alone, where there was such a test. Those errors are percentages of the all-electron HSE06 value, and a positive one lies on the side away from zero. With p or d spin, much of r²SCAN's and PBEsol's difference from HSE06 in a is this error in the core's treatment, so b and the atoms' spins compare the functionals more fairly. The field gradients weren't tested in that way. Quadrupole couplings of B, Zn, Ga, Ge and In may be somewhat off. Searching 61 defects again, with three times the random moves, found a lower state at 7 of their 183 stable charges (4%).", "definitions": "Couplings are for H = S·A·I, with the state's whole spin S, and include the sign of the isotope's magnetic moment. The isotropic part a is the contact term. The axial part b is half of the dipolar principal value of largest size, so an axial tensor has a + 2b along its axis and a − b across it. At g = 2, 28.0 MHz splits a line by 1 mT. Vzz is the electric field gradient's principal value of largest size, and η is |Vxx − Vyy|/|Vzz|. In the methods other than HSE06, b and Vzz are from the principal values whose axes lie nearest to HSE06's. An atom's spin is the net spin, in electrons, of all the space that is nearer to it than to any other atom, so a vacancy's is shared among its neighbours. The parts by angular momentum are those within its PAW sphere, which misses much of a diffuse orbital and can take in some of a neighbour's. Places are in Å from the defect's middle. They and the axes are in the Cartesian frame of the primitive cell below. A small v is a vacancy.", "notes": ["The quadrupole coupling of Al may be somewhat too small, through its PAW file.", "The quadrupole coupling of Li may be somewhat too large. "], "structure_in_HSE06": {"in_words": "One Al lies on a 6-fold site of Ga, with 6 O at 1.88 to 1.99 Å. One Li lies on a 4-fold site of Ga, with 4 O at 1.84 to 1.98 Å. Those two atoms are 3.54 Å apart.", "atoms_as_element_x_y_z_spin": ["Al -1.57 -0.75 -0.34 -0.01", "Li 1.57 0.75 0.34 -0.01", "O 1.86 0.76 2.15 0.03", "O 2.84 0.77 -1.03 0.00", "O -1.79 -2.19 0.85 0.02", "O -1.78 0.70 0.84 0.03", "O -3.37 -0.75 -0.93 0.00", "O 0.36 -0.77 -0.08 0.81", "O 0.42 2.29 -0.05 0.82", "O -1.37 0.72 -1.66 0.00", "O -1.35 -2.22 -1.66 0.00"]}, "spin_on_all_atoms_by_element": {"HSE06": {"Al": -0.01, "Ga": -0.04, "Li": -0.01, "O": 2.05}, "DD-PBE0": {"Al": -0.01, "Ga": -0.03, "Li": -0.01, "O": 2.05}, "r²SCAN": {"Al": -0.01, "Ga": -0.04, "Li": -0.01, "O": 2.06}, "PBEsol": {"Al": -0.01, "Ga": -0.03, "Li": -0.01, "O": 2.04}}, "isotopes": {"²⁷Al": {"I": "5/2", "γ/2π_MHz/T": 11.103, "Q_barn": 0.1466, "natural_abundance_percent": 100.0, "tests_on_radicals": {"with s-like spin": {"all_electron_a_in_HSE06_MHz": 640, "VASP's_error_percent": {"HSE06": -1, "r²SCAN": -5, "PBEsol": 0}}, "with pure p spin": {"all_electron_a_in_HSE06_MHz": -118, "VASP's_error_percent": {"HSE06": 4, "r²SCAN": 11, "PBEsol": -4}}, "VASP's_error_in_b_in_HSE06_percent": 0}}, "⁷Li": {"I": "3/2", "γ/2π_MHz/T": 16.548, "Q_barn": -0.04, "natural_abundance_percent": 92.41, "tests_on_radicals": {"with s-like spin": {"all_electron_a_in_HSE06_MHz": 385, "VASP's_error_percent": {"HSE06": -5, "r²SCAN": -7, "PBEsol": -4}}}}, "¹⁷O": {"I": "5/2", "γ/2π_MHz/T": -5.774, "Q_barn": -0.0256, "natural_abundance_percent": 0.038, "tests_on_radicals": {"with s-like spin": {"all_electron_a_in_HSE06_MHz": -275, "VASP's_error_percent": {"HSE06": 3, "r²SCAN": 15, "PBEsol": 6}}, "with pure p spin": {"all_electron_a_in_HSE06_MHz": -58.8, "VASP's_error_percent": {"HSE06": 5, "r²SCAN": 69, "PBEsol": 19}}, "VASP's_error_in_b_in_HSE06_percent": 2}}, "⁶⁹Ga": {"I": "3/2", "γ/2π_MHz/T": 10.248, "Q_barn": 0.171, "natural_abundance_percent": 60.108, "tests_on_radicals": {"with s-like spin": {"all_electron_a_in_HSE06_MHz": 1783, "VASP's_error_percent": {"HSE06": -1, "r²SCAN": -3, "PBEsol": 0}}, "with pure p spin": {"all_electron_a_in_HSE06_MHz": -310, "VASP's_error_percent": {"HSE06": 22, "r²SCAN": 31, "PBEsol": 5}}, "VASP's_error_in_b_in_HSE06_percent": -2}}}, "about_the_shells": "No symmetry was imposed on the runs. The approximate point group has those of the crystal's operations that keep the nearby atoms within 0.07 Å (0.2 Å in a flexible network, if its bonds match), and the main spins and their couplings within 15%, in HSE06 or on a mesh if one was run. Spins and tensors are averaged over it, since the supercell and its k-point often have less symmetry than the defect. Where they split like nuclei by more than that, the group found is too low. A shell is the nuclei of one element that lie about as far from the defect's middle and whose principal values match within about 5% of the largest, by symmetry or by chance. Its values are their mean, and its place, neighbours and axis are those of one of them. Only the defect's own atoms, those with the most spin and the most strongly coupled are given, and none that lies nearly as close to the defect's image in the next cell. The values are for one frozen structure, whose spin can be gathered on fewer atoms than ESR finds. A real centre that hops or tunnels between like distortions shows their average, and one on another of the host's sites may differ.", "approximate_point_group": "C1", "shells": [{"nucleus": "²⁷Al", "count": 1, "role": "the defect's own", "place_Å": "-1.57 -0.75 -0.34", "from_the_nearest_atom_with_the_most_spin_Å": 3.65, "neighbours": "6 O at 1.88 to 1.99 Å", "spin_on_each_atom": {"HSE06": -0.006, "DD-PBE0": -0.006, "r²SCAN": -0.007, "PBEsol": -0.005}, "spin_in_its_sphere_in_HSE06": {"s": -0.002, "p": -0.004, "d": -0.001}, "isotropic_a_MHz": {"HSE06": -9.75, "DD-PBE0": -9.73, "r²SCAN": -9.7, "PBEsol": -8.82}, "axial_b_MHz": {"HSE06": 0.55, "DD-PBE0": 0.56, "r²SCAN": 0.45, "PBEsol": 0.4}, "principal_values_in_HSE06_MHz": [-10.5, -10.1, -8.64], "axis_of_b_in_HSE06": "0.98 0.17 0.12", "quadrupole_coupling_eQVzz/h_MHz": {"HSE06": 2.68, "DD-PBE0": 2.69, "r²SCAN": 2.56, "PBEsol": 2.78}, "η_in_HSE06": 0.62}, {"nucleus": "⁷Li", "count": 1, "role": "the defect's own", "place_Å": "1.57 0.75 0.34", "from_the_nearest_atom_with_the_most_spin_Å": 1.96, "neighbours": "4 O at 1.84 to 1.98 Å", "spin_on_each_atom": {"HSE06": -0.008, "DD-PBE0": -0.008, "r²SCAN": -0.009, "PBEsol": -0.006}, "spin_in_its_sphere_in_HSE06": {"s": -0.001, "p": -0.002}, "isotropic_a_MHz": {"HSE06": -3.07, "DD-PBE0": -3.11, "PBEsol": -2.35}, "axial_b_MHz": {"HSE06": -1.16, "DD-PBE0": -1.18, "r²SCAN": -0.94, "PBEsol": -0.69}, "principal_values_in_HSE06_MHz": [-5.38, -2.76, -1.05], "axis_of_b_in_HSE06": "-0.35 -0.01 0.94", "quadrupole_coupling_eQVzz/h_MHz": {"HSE06": 0.28, "DD-PBE0": 0.28, "r²SCAN": 0.25, "PBEsol": 0.2}, "η_in_HSE06": 0.56}, {"nucleus": "¹⁷O", "count": 1, "role": "the one with the most spin in HSE06", "place_Å": "0.42 2.29 -0.05", "neighbours": "2 Ga at 1.89 to 2.01 Å and 1 Li at 1.96 Å", "spin_on_each_atom": {"HSE06": 0.823, "DD-PBE0": 0.834, "r²SCAN": 0.738, "PBEsol": 0.611}, "spin_in_its_sphere_in_HSE06": {"s": 0.013, "p": 0.668}, "isotropic_a_MHz": {"HSE06": -29.7, "DD-PBE0": -30.3, "r²SCAN": -50.1, "PBEsol": -15.5}, "core's_part_of_a_in_HSE06_MHz": 53.8, "axial_b_MHz": {"HSE06": -62.9, "DD-PBE0": -63.7, "r²SCAN": -57.1, "PBEsol": -46.3}, "principal_values_in_HSE06_MHz": [-155, 33.8, 32.6], "axis_of_b_in_HSE06": "-0.22 -0.05 0.97", "quadrupole_coupling_eQVzz/h_MHz": {"HSE06": -12.3, "DD-PBE0": -12.6, "r²SCAN": -10.5, "PBEsol": -7.4}, "η_in_HSE06": 0.53}, {"nucleus": "¹⁷O", "count": 1, "place_Å": "0.36 -0.77 -0.08", "from_the_nearest_atom_with_the_most_spin_Å": 3.06, "neighbours": "1 Ga at 1.90 Å, 1 Al at 1.94 Å and 1 Li at 1.98 Å", "spin_on_each_atom": {"HSE06": 0.815, "DD-PBE0": 0.826, "r²SCAN": 0.731, "PBEsol": 0.611}, "spin_in_its_sphere_in_HSE06": {"s": 0.013, "p": 0.662}, "isotropic_a_MHz": {"HSE06": -29.1, "DD-PBE0": -29.7, "r²SCAN": -49.3, "PBEsol": -15.2}, "core's_part_of_a_in_HSE06_MHz": 53.2, "axial_b_MHz": {"HSE06": -62.5, "DD-PBE0": -63.3, "r²SCAN": -56.8, "PBEsol": -46.5}, "principal_values_in_HSE06_MHz": [-154, 34.2, 32.7], "axis_of_b_in_HSE06": "-0.24 0.03 0.97", "quadrupole_coupling_eQVzz/h_MHz": {"HSE06": -12.6, "DD-PBE0": -12.8, "r²SCAN": -10.8, "PBEsol": -8.01}, "η_in_HSE06": 0.52}, {"nucleus": "⁶⁹Ga", "count": 1, "place_Å": "1.46 3.82 0.35", "from_the_nearest_atom_with_the_most_spin_Å": 1.89, "neighbours": "4 O at 1.81 to 1.89 Å", "spin_on_each_atom": {"HSE06": -0.006, "DD-PBE0": -0.006, "r²SCAN": -0.007, "PBEsol": -0.004}, "spin_in_its_sphere_in_HSE06": {"s": -0.005, "p": -0.01, "d": 0.005}, "isotropic_a_MHz": {"HSE06": -40.4, "DD-PBE0": -40.2, "r²SCAN": -40.9, "PBEsol": -35.6}, "axial_b_MHz": {"HSE06": 0.63, "DD-PBE0": 0.64, "r²SCAN": 0.69, "PBEsol": 0.7}, "principal_values_in_HSE06_MHz": [-41.5, -40.6, -39.1], "axis_of_b_in_HSE06": "-0.25 -0.05 0.97", "quadrupole_coupling_eQVzz/h_MHz": {"HSE06": -24.5, "DD-PBE0": -24.7, "r²SCAN": -22.4, "PBEsol": -20.5}, "η_in_HSE06": 0.86}, {"nucleus": "⁶⁹Ga", "count": 1, "place_Å": "1.44 -2.27 0.33", "from_the_nearest_atom_with_the_most_spin_Å": 4.69, "neighbours": "4 O at 1.81 to 1.90 Å", "spin_on_each_atom": {"HSE06": -0.007, "DD-PBE0": -0.007, "r²SCAN": -0.007, "PBEsol": -0.004}, "spin_in_its_sphere_in_HSE06": {"s": -0.005, "p": -0.01, "d": 0.005}, "isotropic_a_MHz": {"HSE06": -40.0, "DD-PBE0": -39.7, "r²SCAN": -40.6, "PBEsol": -35.9}, "axial_b_MHz": {"HSE06": 0.67, "DD-PBE0": 0.68, "r²SCAN": 0.72, "PBEsol": 0.72}, "principal_values_in_HSE06_MHz": [-41.1, -40.1, -38.6], "axis_of_b_in_HSE06": "-0.29 0.04 0.96", "quadrupole_coupling_eQVzz/h_MHz": {"HSE06": -23.6, "DD-PBE0": -23.8, "r²SCAN": -21.5, "PBEsol": -19.7}, "η_in_HSE06": 0.86}, {"nucleus": "¹⁷O", "count": 1, "place_Å": "0.95 2.30 -2.49", "from_the_nearest_atom_with_the_most_spin_Å": 2.49, "neighbours": "3 Ga at 1.85 to 2.00 Å", "spin_on_each_atom": {"HSE06": 0.127, "DD-PBE0": 0.121, "r²SCAN": 0.157, "PBEsol": 0.185}, "spin_in_its_sphere_in_HSE06": {"s": 0.005, "p": 0.114}, "isotropic_a_MHz": {"HSE06": -16.5, "DD-PBE0": -16.5, "r²SCAN": -19.3, "PBEsol": -12.4}, "core's_part_of_a_in_HSE06_MHz": 9.52, "axial_b_MHz": {"HSE06": -11.3, "DD-PBE0": -10.8, "r²SCAN": -13.5, "PBEsol": -14.9}, "principal_values_in_HSE06_MHz": [-39.0, -5.22, -5.12], "axis_of_b_in_HSE06": "-0.23 0.01 0.97", "quadrupole_coupling_eQVzz/h_MHz": {"HSE06": 3.54, "DD-PBE0": 3.65, "r²SCAN": 2.91, "PBEsol": 2.57}, "η_in_HSE06": 0.09}, {"nucleus": "¹⁷O", "count": 1, "place_Å": "0.96 -0.76 -2.50", "from_the_nearest_atom_with_the_most_spin_Å": 3.94, "neighbours": "3 Ga at 1.85 to 1.99 Å", "spin_on_each_atom": {"HSE06": 0.124, "DD-PBE0": 0.119, "r²SCAN": 0.153, "PBEsol": 0.181}, "spin_in_its_sphere_in_HSE06": {"s": 0.005, "p": 0.111}, "isotropic_a_MHz": {"HSE06": -15.5, "DD-PBE0": -15.5, "r²SCAN": -18.2, "PBEsol": -11.6}, "core's_part_of_a_in_HSE06_MHz": 9.33, "axial_b_MHz": {"HSE06": -11.1, "DD-PBE0": -10.6, "r²SCAN": -13.2, "PBEsol": -14.7}, "principal_values_in_HSE06_MHz": [-37.7, -4.51, -4.39], "axis_of_b_in_HSE06": "-0.24 -0.01 0.97", "quadrupole_coupling_eQVzz/h_MHz": {"HSE06": 3.6, "DD-PBE0": 3.7, "r²SCAN": 3.0, "PBEsol": 2.62}, "η_in_HSE06": 0.06}], "agreement_between_methods": {"about": "Each is against HSE06. The overlap is 1 − Σ|s − s′|/Σ(|s| + |s′|) over all atoms, and is 1 where their spins are the same. The counts and the mean are over the shells above that have a principal value of 5 MHz or more in HSE06, and the mean is of the changes' sizes, in the principal value whose axis lies nearest to that of HSE06's largest. DD-PBE0 has nearly HSE06's share of exact exchange in this host, so their agreement is little test.", "DD-PBE0": {"overlap_of_the_atoms'_spins": 0.99, "shells_with_the_same_sign_of_a": "8 of 8", "same_strongest_shell": true, "mean_change_in_the_largest_principal_value_percent": 1}, "r²SCAN": {"overlap_of_the_atoms'_spins": 0.92, "shells_with_the_same_sign_of_a": "7 of 7", "same_strongest_shell": true, "mean_change_in_the_largest_principal_value_percent": 8}, "PBEsol": {"overlap_of_the_atoms'_spins": 0.8, "shells_with_the_same_sign_of_a": "8 of 8", "same_strongest_shell": false, "mean_change_in_the_largest_principal_value_percent": 18}}, "host_crystal": {"space_group": "C2/m", "primitive_cell_Å": ["0.0000 3.0398 0.0000", "-1.3888 0.0000 5.6410", "6.1283 -1.5199 0.0022"], "supercell_matrix": [[-2, -2, -1], [-4, 1, 0], [1, -1, -2]], "nearest_image_Å": 12.6}, "run_times": ["a rough start in PBEsol or PBEsol+U, an HSE06 relaxation, and the couplings in HSE06 and then in the three other methods, in VASP (170 atoms): 6,074 s on 32 vCPUs (AMD EPYC)."]}